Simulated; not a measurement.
{"formula": "C7H7N2NdO8", "space_group": "P-1", "property": "refractive index and optical absorption", "method": {"name": "r²SCAN+rVV10 by independent particles, moved to HSE06's gap, without excitons, local fields, phonons or spin–orbit coupling", "program": "our DFT code"}, "notes": ["Local fields would lower the index and the absorption most for light polarised perpendicular to its layers. In our tests on four layered semiconductors, that index less the one within the layers was 0.2 to 0.6 too high, so a large birefringence may be half the real one, and a small one many times too small or of the wrong sign. The 4f electrons of Nd are held in the core, so every transition from or to them is missing, and the real crystal can absorb light below these onsets.", "Coordinates of k are in the reciprocal axes of the conventional cell.", "The remaining notes are on the crystal's structure and ground state.", "Nd is calculated as trivalent, with its 4f electrons held in the core, so their moment and levels are left out. Its PAW file is pslibrary's, regenerated with an added f projector that was set by agreement with VASP.", "The gap in r²SCAN+rVV10 is usually too narrow, but the 4f levels that are left out, above all Pr's and Tb's, can really lie inside a wide gap, and make the real one narrower still."], "structure": {"cell": {"a": 7.787, "b": 8.568, "c": 8.639, "alpha": 115.43, "beta": 100.33, "gamma": 97.49}, "sites": [["Nd", "2i", 0.1609, 0.4182, 0.1766], ["C", "2i", 0.0726, 0.9951, 0.072], ["C", "2i", 0.1081, 0.3452, 0.7515], ["C", "2i", 0.227, 0.2211, 0.7469], ["C", "2i", 0.2429, 0.0895, 0.5889], ["C", "2i", 0.4198, 0.131, 0.9038], ["C", "2i", 0.4349, -0.0022, 0.7453], ["C", "2i", 0.4405, 0.5239, 0.5655], ["O", "2i", 0.0058, 0.3243, 0.6123], ["O", "2i", 0.0571, 0.849, 0.0761], ["O", "2i", 0.0785, 0.7026, 0.715], ["O", "2i", 0.1127, 0.4672, 0.9039], ["O", "2i", 0.1931, 0.1325, 0.1733], ["O", "2i", 0.2816, 0.5239, 0.5023], ["O", "2i", 0.3009, 0.7238, 0.2508], ["O", "2i", 0.4903, 0.4407, 0.2779], ["N", "2i", 0.3125, 0.2393, 0.9045], ["N", "2i", 0.3446, 0.976, 0.5888], ["H", "2i", 0.023, 0.7165, 0.6124], ["H", "2i", 0.1602, 0.6283, 0.6651], ["H", "2i", 0.172, 0.0748, 0.4613], ["H", "2i", 0.2287, 0.7717, 0.1848], ["H", "2i", 0.3251, 0.8123, 0.3784], ["H", "2i", 0.495, 0.152, 0.0321], ["H", "2i", 0.4767, 0.0901, 0.2545]], "relaxed_in": "r²SCAN+rVV10", "starting_structure": "a measured one from the Crystallography Open Database"}, "values": {"refractive_index_at_long_wavelengths": 1.71, "electronic_permittivity": 2.93, "refractive_index_at_589_nm": 1.74, "refractive_index_at_589_nm_by_polarisation": {"at 44° from a": 1.57, "at 56° from b": 1.78, "at 48° from c": 1.87}, "birefringence_at_long_wavelengths": 0.275, "birefringence_at_589_nm": 0.3, "abbe_number": 33, "onset_of_direct_absorption_at_1_per_μm_eV": 4.53, "onset_above_band_gap_eV": 0.11, "onset_of_direct_absorption_at_10_per_μm_eV": 5.1, "direct_absorption_at_589_nm_per_μm": 0, "efficiency_of_an_ideal_solar_cell_0.5_μm_thick_by_direct_absorption_percent": 0.0}, "ground_state": {"method": "r²SCAN+rVV10", "program": "our DFT code", "energy_above_hull_meV_per_atom": 147, "magnetic_order_without_4f_moments": "none"}, "notes_on_the_results": {"notes": ["Every transition is moved up by 1.28 eV, which makes the least direct gap 4.46 eV, as in HSE06. The band gap in HSE06 is 4.42 eV, and without phonons nothing is absorbed between the two.", "The transition across r²SCAN+rVV10's least direct gap, at the zone-boundary point k = (0, 0.5, −0.5), is forbidden or nearly so: its Kane energy 2|p|²/m is under 0.01 eV. The first transition at that point whose mean Kane energy is 1 eV or more lies 2.44 eV higher.", "Some polarisation reaches 1 per μm at 4.51 eV, and at 4.64 eV all of them do, a spread of 0.13 eV. The first polarisation lies at 31° from a and the last at 8° from c, 71° apart.", "Up to 11 eV, the mean ε₂, smoothed, has 5 peaks, of which the lowest in energy and the most prominent are 2.2 at 5.3 eV, 1.9 at 6.0 eV, 2.3 at 7.0 eV and 2.9 at 9.5 eV.", "The onsets share the error of HSE06's gap. In our tests on crystals other than halides to which it gave 4 to 6 eV, HSE06 missed 14 measured band gaps by 0.4 eV on average, nearly always too narrow, and 28 edges of absorption by as much, either way."], "on_the_method": {"known_error": "We have no test with 4f electrons held in the core, and in our tests on 54 other crystals with direct gaps over 1.2 eV, it missed the refractive index measured below the gap by 3% on average."}}, "run_times": {"this_property": ["Our DFT code, HSE06 single point with band energies (50 atoms, 18 k-points, bands at 6 k-points): 7.1 min on 16 vCPUs (AMD EPYC).", "Our DFT code, r²SCAN+rVV10 single point with independent-particle optics, 2 runs (50 atoms, 36 k-points): 40 s (1 k-point for the optics, 80 empty bands) and 7.5 min (131 empty bands) on 16 vCPUs (AMD EPYC).", "Together these used 4.1 vCPU-hours."]}}